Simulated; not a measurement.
{"formula": "Hf3ZrO8", "space_group": "P-1", "property": "refractive index and optical absorption", "method": {"name": "r²SCAN by independent particles, moved to HSE06's gap, without excitons, local fields, phonons or spin–orbit coupling", "program": "dft", "known_error": "In our tests on 54 crystals with direct gaps over 1.2 eV, it missed the refractive index measured below the gap by 3% on average, while Abbe numbers were about a quarter too high, and absorption near the edge was often only half the measured."}, "notes": ["Coordinates of k are in the reciprocal axes of the conventional cell.", "The remaining notes are on the crystal's structure and ground state.", "The gap in r²SCAN is typically 20 to 30% too narrow, by our tests."], "values": {"refractive_index_at_long_wavelengths": 2.08, "electronic_permittivity": 4.32, "refractive_index_at_589_nm": 2.11, "refractive_index_at_589_nm_by_polarisation": {"at 9° from b": 2.06, "along c": 2.13, "nearly perpendicular to the bc plane": 2.14}, "birefringence_at_long_wavelengths": 0.072, "birefringence_at_589_nm": 0.078, "abbe_number": 46, "onset_of_direct_absorption_at_1_per_μm_eV": 5.6, "onset_above_band_gap_eV": 0.08, "onset_of_direct_absorption_at_10_per_μm_eV": 6.33, "direct_absorption_at_589_nm_per_μm": 0, "efficiency_of_an_ideal_solar_cell_0.5_μm_thick_by_direct_absorption_percent": 0.0}, "structure": {"cell": {"a": 5.124, "b": 5.304, "c": 10.385, "alpha": 89.94, "beta": 89.92, "gamma": 80.54}, "sites": [["Hf", "2i", 0.2232, 0.2082, 0.4791], ["Hf", "2i", 0.2236, 0.2084, 0.9794], ["Hf", "2i", 0.2244, 0.7089, 0.7712], ["Zr", "2i", 0.224, 0.7088, 0.2711], ["O", "2i", 0.0497, 0.9791, 0.1281], ["O", "2i", 0.0504, 0.4769, 0.1206], ["O", "2i", 0.0526, 0.9777, 0.6284], ["O", "2i", 0.0536, 0.4797, 0.6207], ["O", "2i", 0.4289, 0.3458, 0.8335], ["O", "2i", 0.4303, 0.342, 0.3333], ["O", "2i", 0.4306, 0.844, 0.4175], ["O", "2i", 0.4314, 0.8451, 0.9164]], "relaxed_in": "r²SCAN", "starting_structure": "an ordered model of a disordered alloy, made by putting other elements into a structure from the Materials Project or the Crystallography Open Database and relaxing it with the learned potential PET-OMat"}, "ground_state": {"method": "r²SCAN", "program": "dft", "energy_above_hull_meV_per_atom": 0, "magnetic_order": "none"}, "notes_on_the_results": {"notes": ["Every transition is moved up by 1.09 eV, which makes the least direct gap 5.58 eV, as in HSE06. The band gap in HSE06 is 5.51 eV, and without phonons nothing is absorbed between the two.", "The transition across r²SCAN's least direct gap, at a point near k = (0.45, −0.13, 0.01), is weak: its Kane energy 2|p|²/m is 0.52 eV, as a mean over polarisations. The first transition at that point whose mean Kane energy is 1 eV or more lies 1.60 eV higher.", "Some polarisation reaches 1 per μm at 5.58 eV, and at 6.13 eV all of them do, a spread of 0.55 eV. The first polarisation lies along c and the last at 38° from b, 89° apart.", "Up to 13 eV, the mean ε₂, smoothed, has a peak of 7.2 at 10.6 eV.", "The onsets share the error of HSE06's gap. In our tests on crystals other than halides to which it gave 4 to 6 eV, HSE06 missed 14 measured band gaps by 0.4 eV on average, nearly always too narrow, and 28 edges of absorption by as much, either way."]}, "run_times": {"this_property": ["HSE06 single point with band energies (24 atoms, 18 k-points, bands at 6 k-points): 39 s on 16 vCPUs (AMD EPYC).", "r²SCAN single point with independent-particle optics, 2 runs (24 atoms, 72 k-points): 25 s (1 k-point for the optics, 79 empty bands) and 9.6 min (104 empty bands) on 16 vCPUs.", "Together these used 2.8 vCPU-hours."]}}